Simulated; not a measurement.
{"formula": "Sr2Zn2O2TeSe", "space_group": "P3m1", "property": "Pockels effect", "method": {"name": "r²SCAN perturbation theory for χ⁽²⁾, the Raman tensors, the Born charges and the vibrations at Γ, in a clamped cell at 0 K and at low optical frequency", "program": "The DFT code, with our own scripts for combining those by Veithen, Gonze and Ghosez's formula", "known_error": "In our tests on three crystals whose gaps in r²SCAN are under 1.5 eV, CdSe's r was 0.9 times the measured one, GaAs's 1.4 times, and CuCl's had the wrong sign."}, "notes": ["r is in Voigt's notation, with x along a and z along c. Symmetry gives the entries that aren't listed, and all change sign in the inverted crystal.", "Each largest value is over all polarisations of the light and directions of the field. The field's sense, which isn't given, is the one that makes r positive, and its parts' signs follow that.", "A field E changes the refractive index n by −n³rE/2.", "r²SCAN can make the gap of an oxide of Zn far too narrow and the electrons' response too large, as in our tests it made ZnO's d₃₃ three times what Zu et al. (arXiv:2304.14532) measured.", "The values leave out spin–orbit coupling.", "The remaining notes are on the crystal's structure and ground state.", "The gap of an oxide of Zn, Cd, In or tetravalent Sn in r²SCAN is often half the real one.", "With spin–orbit coupling a gap in r²SCAN is usually too narrow, so it needn't be nearer the real one than the gap without."], "structure": {"cell": {"a": 4.108, "c": 12.067}, "sites": [["Sr", "1a", 0, 0, 0], ["Sr", "1b", "1/3", "2/3", 0.4803], ["Zn", "1c", "2/3", "1/3", 0.2718], ["Zn", "1c", "2/3", "1/3", 0.7916], ["O", "1c", "2/3", "1/3", 0.4283], ["O", "1c", "2/3", "1/3", 0.9483], ["Te", "1a", 0, 0, 0.6977], ["Se", "1b", "1/3", "2/3", 0.198]], "relaxed_in": "r²SCAN", "starting_structure": "a calculated one from the Open Quantum Materials Database"}, "values": {"largest_r_pm_per_V": 2.74, "largest_n3r_pm_per_V": 24.7, "largest_n3r_over_the_permittivity_along_the_field_pm_per_V": 2.56, "of_the_largest_r": {"light_polarised": "along c", "field": "along c", "electrons_part_pm_per_V": 1.24, "ions_part_pm_per_V": 1.5, "clamped_permittivity_along_the_field": 9.64, "vibrations_that_give_most": [{"frequency_cm-1": 120, "part_pm_per_V": 1.47, "kinetic_energy": "64% on Sr and 31% on Te"}, {"frequency_cm-1": 129, "part_pm_per_V": 0.58, "kinetic_energy": "54% on Sr and 44% on Se"}, {"frequency_cm-1": 529, "part_pm_per_V": -0.35, "kinetic_energy": "86% on O and 14% on Zn"}]}, "r_pm_per_V": {"r33": -2.74, "r51": -0.99, "r13": -0.65, "r22": -0.04}, "electrons_parts_pm_per_V": {"r33": -1.24, "r51": -0.34, "r13": -0.27, "r22": -0.18}, "ions_parts_pm_per_V": {"r33": -1.5, "r51": -0.65, "r13": -0.38, "r22": 0.14}, "refractive_indices_for_light_polarised": {"across c": 2.359, "along c": 2.082}}, "ground_state": {"method": "r²SCAN", "program": "dft", "energy_above_hull_meV_per_atom": 13, "magnetic_order": "none"}, "notes_on_the_results": {"notes": ["The electrons' response keeps r²SCAN's own gap, which is about 1.5 eV on its k-mesh, though a mesh can miss the band edges. The cell is clamped, as above its acoustic resonances, so the part that a piezoelectric strain adds is left out.", "The product n³r is largest for about the same light and field as r.", "The ratio of n³r to the clamped permittivity along the field is largest for about the same light and field as r."]}, "run_times": {"this_property": ["r²SCAN DFPT Raman tensors and χ⁽²⁾ with their ground state (8 atoms, 72 k-points, 400-point k-mesh for the density and further k-points of its own for the field's response): 3.6 min on 16 vCPUs (Intel Xeon).", "r²SCAN DFPT Γ-point phonons, permittivity and Born charges with their ground state (8 atoms, 144 k-points, further k-points of its own for the field's response): 34 s on 16 vCPUs (AMD EPYC).", "Together these used 67 vCPU-minutes."]}}